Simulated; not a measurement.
{"property": "capture of carriers at a defect's level", "host": "α-quartz SiO₂", "formula": "SiO2", "space_group": "P3_221", "defect": "As on a site of Si next to C on a site of Si", "symbol": "As_Si–C_Si", "level": "(+1/0)", "method": "Every value is calculated by DFT, and not measured, in our plane-wave PAW DFT code. Each is under its method's name: the screened hybrid HSE06; DD-r²SCAN, which is r²SCAN with a share of 1/ε∞ = 0.417 of unscreened exact exchange; the middle-range hybrid HISS; or plain r²SCAN, whose gap is too narrow. The cell has 144 sites, on r²SCAN's lattice, with one mean-value k-point and smooth cutoffs centred on 510 eV (HSE06 and HISS) and 540 eV (DD-r²SCAN and r²SCAN). Each charge's start came from a search of many sites, shapes and spins in r²SCAN and HSE06, on an earlier build. HSE06 relaxed those starts. To find two states that a downhill path joins, one charge's structure is then given the other charge and relaxed. Each method relaxed both states at those spins, and followed each along the line through the minima, with closed shells kept unpolarised. Lower electronic states were searched for at both minima's structures, and not at the other points. The points take a looser SCF tolerance than the default, which moved a test's energy by under 0.2 meV. Where the carrier leaves its orbital on the defect, the difference of the two curves is extended as a straight line. Levels have Kumagai and Oba's correction (Phys. Rev. B 89, 195205), and count from that method's own band edges. The ions beyond the cell are added, as a second vibration that a point charge displaces, to the relaxation energies, Huang–Rhys factors, light, barriers and cross-sections. Cross-sections follow Alkauskas, Yan and Van de Walle (Phys. Rev. B 90, 075202), on each method's anharmonic curves. All take HSE06's electron–phonon coupling with the bands within 26 meV of the edge, uncorrected for the cell's charge, and a point charge's Sommerfeld factor at HSE06's harmonic mean mass. That analysis is by our own code. There is no spin–orbit coupling, dispersion term, vibrational entropy or narrowing of the gap by vibrations.", "lab_check": {"result": "This kind missed most of the marks that were set before it was compared with measurements. Only its levels passed. The figures are HSE06's, mostly for Si, Ge and GaN, and no gate oxide or silicon nitride was checked.", "levels": "Passed in HSE06 and DD-r²SCAN, and missed in the other two. 55 of 57 were found, and missed by 0.13 eV on average (10% of the gap), and by up to 0.67. DD-r²SCAN's missed by 0.13, HISS's by 0.18 and r²SCAN's by 0.28. Differences within a host missed by 0.14 eV, which is 90% of their mean size, though those over 0.2 eV had the right sign in 93% of pairs. The only three in oxides (Ga₂O₃ and ZnO) were all about 0.4 eV too shallow (34 to 71% of their depth). HSE06's gaps of GaN and AlN are 8% too narrow, and the other hybrids' 5 to 16% too wide. Oxides' gaps may be further off.", "relaxation_energies": "Missed. 20 were too large by 0.17 eV on average (53% of the measured mean), as an offset and not a factor, and the other hybrids' were larger still. In GaN about 0.07 eV of that comes from how the measured ones are defined. Changes within a host were good to 28%, and those over 0.1 eV had the right sign in 96% of pairs. Ten phonon energies were 37% too low, largely as they leave out the ions beyond the cell.", "light": "Missed. All 16 energies were too low, by 0.45 eV on average (17%; DD-r²SCAN's missed by 12% and HISS's by 11%) and by up to 1.3 in ZnO, though changes over 0.2 eV within a host all had the right sign. Ten widths in GaN were within 11% on average, but their order was unreliable.", "cross_sections": "Missed badly. 30 of 44 got a value. The 16 that release under three times their relaxation energy were off by a median factor of 10, and by up to 10⁵. The other 14 were off by a median factor of about 6,000, and by up to 10¹⁰ or more, nearly all too low, as were all 7 at attractive centres.", "barriers": "Missed. The cross-sections' own had a value for only 11, which missed by 0.02 eV on average, or as much as their size. Of the 16 classical barriers on the curves, 8 were under 0.1 eV, and the rest were 0.12 to 2.3 eV. So a high barrier or a small cross-section here doesn't show that the real capture is slow."}, "known_error": "A random sample, of 69 levels of 25 defects, was repeated in HSE06 in a cell about twice as large, at one k-point. In gaps over 2 eV the levels moved by 0.3% of the gap on average, the relaxation energies by 1.5% of their mean and the barriers by 5% of theirs. In narrower gaps those were 1.3%, 7% and 27%, the last mostly in a few cases. Cross-sections typically moved under twofold, but at worst by over 10⁵ (in Ge). By the later, fuller set of those repeats, about one in nine distances between the minima, and one in seven Huang–Rhys factors, moved by 10% or more. Searching 26 crossings in all coordinates changed their barriers by about 20% of their mean, and lowered 5 by over 0.1 eV. In a small cell, VASP's HSE06 repeated 172 sums of the two relaxation energies to 0.3% of their mean in the wider gaps, and to 0.5% in the narrower. In one more it ended in another electronic state, and was 55% higher. A barrier that rests on an extended curve is rough. Searching 61 defects again, with three times the random moves, found a lower state at 7 of their 183 stable charges (4%).", "definitions": "Q is the mass-weighted distance along the straight line from the higher charge's minimum (x = 0) to the lower's (x = 1). A charge's relaxation energy is its energy at the other's structure above its own minimum. Its phonon energy is from the cell's curvature along Q about that minimum, and its Huang–Rhys factor counts the phonons in its relaxation. A barrier on the curves is the least classical energy at which the two states meet, with the carrier at its band's edge. Tunnelling or a crossing off the line can make a real activation energy far lower, and a repulsive centre's field adds to it. Marcus's is (released − λ)²/4λ, for the mean relaxation energy λ, where the two are within twofold. A capture is inverted if it releases more than the final charge's relaxation energy. Light's energies are vertical ones, between the level and that band's edge. They're given where they lie in the gap and both charges keep the carrier on the defect, and don't show that it glows. A width is at half height, for a Gaussian. It takes one vibration along the line for all those in the cell, and so is narrower than they would give wherever soft and stiff ones both take part. A cross-section is for direct capture by many phonons alone, into one final structure, and is the coefficient over √(3kT/m), with the density-of-states mass. It leaves out capture through excited or hydrogen-like states, other vibrations, Auger capture and light, so a real one can be far larger. The carrier is taken to be in its band, though many oxides trap holes by themselves. A host's atom between the sites, with an empty site beside it, has sometimes just swung aside by about 1 Å, with its bonds whole. A small v is a vacancy.", "notes_with_values_in_HSE06_unless_they_name_another_method": ["Some of these results are doubtful; see the notes after them."], "band_gap_eV": {"HSE06": 7.82, "DD-r²SCAN": 10.58, "HISS": 8.97, "r²SCAN": 6.61}, "level_above_valence_band_eV": {"HSE06": 3.86, "DD-r²SCAN": 5.62, "HISS": 4.69, "r²SCAN": 3.17}, "distance_between_the_minima_u½Å": {"HSE06": 5.1, "DD-r²SCAN": 5.3, "HISS": 5.26, "r²SCAN": 6.62}, "longest_move_of_an_atom_Å": {"HSE06": 0.56, "DD-r²SCAN": 0.56, "HISS": 0.56, "r²SCAN": 0.83}, "part_of_each_relaxation_energy_from_ions_beyond_the_cell_eV": 0.33, "states": [{"charge": 1, "net_spin_μB": 0, "structure_in_HSE06": "One As lies on a 4-fold site of Si, with 4 O at 1.66 to 1.68 Å. One C lies on a 4-fold site of Si, with 4 O at 1.34 to 1.55 Å. Those two atoms are 3.00 Å apart.", "relaxation_energy_eV": {"HSE06": 2.63, "DD-r²SCAN": 2.98, "HISS": 2.92, "r²SCAN": 2.7}, "phonon_energy_meV": {"HSE06": 30, "DD-r²SCAN": 31, "HISS": 31, "r²SCAN": 31}, "Huang_Rhys_factor": {"HSE06": 79.0, "DD-r²SCAN": 89.0, "HISS": 87.0, "r²SCAN": 80.0}}, {"charge": 0, "net_spin_μB": 1, "structure_in_HSE06": "One As lies 0.41 Å from a 4-fold site of Si, with 4 O at 1.73 to 1.91 Å. One C lies 0.31 Å from a 4-fold site of Si, with 4 O at 1.38 to 1.40 Å. Those two atoms are 2.96 Å apart.", "relaxation_energy_eV": {"HSE06": 2.78, "DD-r²SCAN": 3.27, "HISS": 3.12, "r²SCAN": 2.82}, "phonon_energy_meV": {"HSE06": 35, "DD-r²SCAN": 36, "HISS": 36, "r²SCAN": 52}, "Huang_Rhys_factor": {"HSE06": 73.0, "DD-r²SCAN": 84.0, "HISS": 81.0, "r²SCAN": 50.0}}], "electron_capture": {"reaction": "As_Si–C_Si(+1) + e⁻ → As_Si–C_Si(0)", "centre": "attractive", "energy_released_eV": {"HSE06": 3.96, "DD-r²SCAN": 4.96, "HISS": 4.28, "r²SCAN": 3.44}, "barrier_rests_on_an_extended_curve_in": "r²SCAN", "barrier_on_the_curves_eV": {"HSE06": "not found, as the level stops moving", "DD-r²SCAN": "not found, as the level stops moving", "HISS": "not found, as the level stops moving"}, "Marcus's_barrier_eV": {"HSE06": 0.15, "DD-r²SCAN": 0.27, "HISS": 0.13, "r²SCAN": 0.04}, "emitted_light_eV": {"HSE06": 1.19, "DD-r²SCAN": 1.69, "HISS": 1.16, "r²SCAN": 0.62}, "its_width_at_0_K_eV": {"HSE06": 0.57, "DD-r²SCAN": 0.58, "HISS": 0.58}, "absorbed_light_that_frees_the_carrier_eV": {"HSE06": 6.59, "DD-r²SCAN": 7.94, "HISS": 7.2, "r²SCAN": 6.14}, "no_cross_section": "The curves give none."}, "hole_capture": {"reaction": "As_Si–C_Si(0) + h⁺ → As_Si–C_Si(+1)", "centre": "neutral", "energy_released_eV": {"HSE06": 3.86, "DD-r²SCAN": 5.62, "HISS": 4.69, "r²SCAN": 3.17}, "barrier_on_the_curves_eV": {"r²SCAN": 0.09}, "Marcus's_barrier_eV": {"HSE06": 0.12, "DD-r²SCAN": 0.5, "HISS": 0.23, "r²SCAN": 0.02}, "emitted_light_eV": {"HSE06": 1.23, "DD-r²SCAN": 2.64, "HISS": 1.78, "r²SCAN": 0.47}, "its_width_at_0_K_eV": {"HSE06": 0.68, "DD-r²SCAN": 0.72, "HISS": 0.71}, "absorbed_light_that_frees_the_carrier_eV": {"HSE06": 6.63, "DD-r²SCAN": 8.89, "HISS": 7.81, "r²SCAN": 5.99}, "doubts_on_the_cross_section": "With the coupling at As_Si–C_Si(0) instead, HSE06 gives 3.3e-19 cm².", "direct_multiphonon_cross_section_at_300_K_cm²": {"HSE06": 7.3e-18, "DD-r²SCAN": 1.3e-24, "HISS": 5.9e-20}, "its_range_among_the_hybrids_in_decades": 6.7, "in_HSE06": {"coupling_eV_per_u½Å": 0.0053, "coupling_taken_at": "As_Si–C_Si(+1)", "Sommerfeld_factor_at_300_K": 1.0, "coefficient_at_300_K_cm³_per_s": 4.1e-11, "cross_section_cm²": {"150 K": 4.5e-18, "450 K": 1.4e-17}, "its_activation_energy_near_300_K_eV": 0.03}}, "agreement_between_methods": {"the_level_lies": {"in the gap's lower half": "HSE06 and r²SCAN", "in the gap's upper half": "DD-r²SCAN and HISS"}, "the_electron's_capture_is": {"inverted": "HSE06, DD-r²SCAN, HISS and r²SCAN"}, "the_hole's_capture_is": {"inverted": "HSE06, DD-r²SCAN, HISS and r²SCAN"}, "range_of_λ_among_the_hybrids_as_percent_of_its_mean": 14}, "atoms_in_HSE06": {"orbital_that_takes_the_carrier": "By Löwdin's projections at x = 0.4 and one k-point, which can make like atoms differ, it has 44% on As1 (mostly s), 17% on O4 (mostly p) and 14% on O7 (mostly p), and 1% on the half of the atoms that is furthest from the defect.", "bonds_and_near_distances_that_change_most_Å_from_+1_to_0": ["O4–O7 2.81 → 3.66", "O4–As1 1.683 → 1.909", "O4–C1 1.547 → 1.375", "O7–As1 1.683 → 1.812", "O5–As1 1.665 → 1.727", "Si1–O7 1.680 → 1.619", "O6–As1 1.671 → 1.729"], "columns": "atom | place at x = 0, in Å from the defect's middle | move to x = 1, in Å | moments at x = 0 and 1, in μB | Bader charges likewise", "nearest_atoms": ["As1 | 1.21 0.07 -0.88 | -0.15 -0.20 -0.03 | 0.00 0.37 | 3.04 2.37", "C1 | -1.21 -0.07 0.88 | 0.02 0.12 0.11 | 0.00 0.01 | 2.32 2.27", "O1 | -1.60 -1.27 1.34 | -0.01 0.06 0.05 | 0.00 0.00 | -1.43 -1.44", "O2 | -1.12 0.87 1.83 | -0.26 0.13 0.14 | 0.00 0.03 | -1.42 -1.38", "O3 | -1.91 0.36 -0.21 | 0.01 0.05 0.04 | 0.00 0.00 | -1.42 -1.42", "O4 | 0.23 -0.39 0.41 | -0.06 0.42 0.36 | 0.00 0.25 | -1.09 -1.11", "O5 | 0.77 1.51 -1.59 | -0.05 -0.07 0.05 | 0.00 0.04 | -1.41 -1.45", "O6 | 2.75 0.37 -0.28 | -0.14 -0.09 0.05 | 0.00 0.03 | -1.41 -1.45", "O7 | 1.33 -1.10 -2.07 | 0.32 0.24 -0.39 | 0.00 0.19 | -1.41 -1.42", "Si1 | 2.42 -2.19 -2.76 | 0.10 0.03 -0.13 | 0.00 0.01 | 3.35 3.34"]}, "curves_in_HSE06": {"columns": "x | Q in u½Å | the cell's energy in eV above its own minimum, of As_Si–C_Si(+1) | of As_Si–C_Si(0). Brackets mark a point that the curve leaves out, as one charge's electrons are changing their state there or before it, and a dash one that wasn't obtained.", "points": ["-0.83 | -4.22 | 2.640 | (5.270)", "-0.64 | -3.24 | 1.435 | 4.255", "-0.44 | -2.24 | 0.631 | 3.530", "-0.23 | -1.19 | 0.164 | 2.987", "0.00 | 0.00 | 0.000 | 2.444", "0.20 | 1.02 | 0.106 | 1.876", "0.40 | 2.04 | 0.404 | 1.209", "0.60 | 3.06 | 0.877 | 0.585", "0.80 | 4.08 | 1.511 | 0.153", "1.00 | 5.10 | 2.298 | 0.000", "1.19 | 6.09 | 3.186 | 0.143", "1.40 | 7.12 | 4.231 | 0.589", "1.62 | 8.26 | 5.446 | 1.376", "1.87 | 9.54 | (6.880) | 2.564"]}, "host_crystal": {"primitive_cell_Å": ["4.9192 0.0000 0.0000", "-2.4596 4.2602 0.0000", "0.0000 0.0000 5.4160"], "supercell_matrix": [[-2, 1, 0], [-2, -3, 0], [2, 1, 2]], "nearest_image_Å": 13, "means_over_directions_in_r²SCAN": {"optical_permittivity": 2.4, "static_permittivity": 4.5, "mean_longitudinal_optical_phonon_meV": 124}, "masses_of_one_band_and_valley_in_HSE06": {"electron": {"density_of_states": 0.49, "harmonic_mean": 0.49}, "hole": {"density_of_states": 4.2, "harmonic_mean": 3.0}}}, "notes_on_the_results": {"notes_with_values_in_HSE06_unless_they_name_another_method": ["This As_Si–C_Si(+1) lies 0.36 eV above the lowest that was found at that charge, and so is metastable. The level between the two charges' lowest states is at 4.22 eV from the valence band's edge.", "As_Si–C_Si(0) is never the lowest charge (a negative U), by at least 0.35 eV: +1 and -1 are equal at 3.87 eV from the valence band's edge.", "In HSE06, DD-r²SCAN and HISS the level stops moving along the line before it reaches the conduction band. An excited state, which an extended curve may follow, or other motions could still take it there, so this doesn't show that electrons are captured slowly.", "In r²SCAN an atom ended over 0.25 Å from its start, so the values are for another structure than HSE06's.", "In r²SCAN an atom moves by over 0.6 Å, so one straight vibration describes the change only roughly.", "A level that involves a strongly relaxed state can depend on the cell. "]}, "run_times": ["HSE06 relaxation and search for lower electronic states in our DFT code, 4 runs (144 atoms): 17 to 32 s each on one H100.", "HSE06 in our DFT code: both charges' relaxations, the points of both curves, and the searches for lower electronic states (144 atoms): 143 s on one H100.", "HSE06 relaxation of the perfect supercell, and band edges in the primitive cell, in our DFT code (144 atoms): 15 s on one H200.", "HSE06 electron–phonon couplings with the band edges in our DFT code (144 atoms): 111 s on one H100.", "DD-r²SCAN in our DFT code: both charges' relaxations, the points of both curves, and the searches for lower electronic states (144 atoms): 241 s on one H100.", "DD-r²SCAN relaxation of the perfect supercell, and band edges in the primitive cell, in our DFT code (144 atoms): 14 s on one H200.", "HISS in our DFT code: both charges' relaxations, the points of both curves, and the searches for lower electronic states (144 atoms): 185 s on one H100.", "HISS relaxation of the perfect supercell, and band edges in the primitive cell, in our DFT code (144 atoms): 24 s on one H200.", "r²SCAN in our DFT code: both charges' relaxations, the points of both curves, and the searches for lower electronic states (144 atoms): 687 s on 32 vCPUs (Intel Xeon 6975P-C).", "r²SCAN relaxation of the perfect supercell, and band edges in the primitive cell, in our DFT code (144 atoms): 10 s on 32 vCPUs (AMD EPYC)."]}